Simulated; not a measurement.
{"property": "capture of carriers at a defect's level", "host": "α-quartz SiO₂", "formula": "SiO2", "space_group": "P3_221", "defect": "Ir on a site of Si", "symbol": "Ir_Si", "level": "(-2/-3)", "method": "Every value is calculated by DFT, and not measured, in our plane-wave PAW DFT code. Each is under its method's name: the screened hybrid HSE06; DD-r²SCAN, which is r²SCAN with a share of 1/ε∞ = 0.417 of unscreened exact exchange; the middle-range hybrid HISS; or plain r²SCAN, whose gap is too narrow. The cell has 144 sites, on r²SCAN's lattice, with one mean-value k-point and smooth cutoffs centred on 510 eV (HSE06 and HISS) and 570 eV (DD-r²SCAN and r²SCAN). Each charge's start came from a search of many sites, shapes and spins in r²SCAN and HSE06. HSE06 relaxed those starts. To find two states that a downhill path joins, one charge's structure is then given the other charge and relaxed. Each method relaxed both states at those spins, and followed each along the line through the minima, with closed shells kept unpolarised. Lower electronic states were searched for at both minima's structures, and not at the other points. The points take a looser SCF tolerance than the default, which moved a test's energy by under 0.2 meV. Where the carrier leaves its orbital on the defect, the difference of the two curves is extended as a straight line. Levels have Kumagai and Oba's correction (Phys. Rev. B 89, 195205), and count from that method's own band edges. The ions beyond the cell are added, as a second vibration that a point charge displaces, to the relaxation energies, Huang–Rhys factors, light, barriers and cross-sections. Cross-sections follow Alkauskas, Yan and Van de Walle (Phys. Rev. B 90, 075202), on each method's anharmonic curves. All take HSE06's electron–phonon coupling with the bands within 26 meV of the edge, uncorrected for the cell's charge, and a point charge's Sommerfeld factor at HSE06's harmonic mean mass. That analysis is by our own code. There is no spin–orbit coupling, dispersion term, vibrational entropy or narrowing of the gap by vibrations.", "lab_check": {"result": "This kind missed most of the marks that were set before it was compared with measurements. Only its levels passed. The figures are HSE06's, mostly for Si, Ge and GaN, and no gate oxide or silicon nitride was checked.", "levels": "Passed in HSE06 and DD-r²SCAN, and missed in the other two. 55 of 57 were found, and missed by 0.13 eV on average (10% of the gap), and by up to 0.67. DD-r²SCAN's missed by 0.13, HISS's by 0.18 and r²SCAN's by 0.28. Differences within a host missed by 0.14 eV, which is 90% of their mean size, though those over 0.2 eV had the right sign in 93% of pairs. The only three in oxides (Ga₂O₃ and ZnO) were all about 0.4 eV too shallow (34 to 71% of their depth). HSE06's gaps of GaN and AlN are 8% too narrow, and the other hybrids' 5 to 16% too wide. Oxides' gaps may be further off.", "relaxation_energies": "Missed. 20 were too large by 0.17 eV on average (53% of the measured mean), as an offset and not a factor, and the other hybrids' were larger still. In GaN about 0.07 eV of that comes from how the measured ones are defined. Changes within a host were good to 28%, and those over 0.1 eV had the right sign in 96% of pairs. Ten phonon energies were 37% too low, largely as they leave out the ions beyond the cell.", "light": "Missed. All 16 energies were too low, by 0.45 eV on average (17%; DD-r²SCAN's missed by 12% and HISS's by 11%) and by up to 1.3 in ZnO, though changes over 0.2 eV within a host all had the right sign. Ten widths in GaN were within 11% on average, but their order was unreliable.", "cross_sections": "Missed badly. 30 of 44 got a value. The 16 that release under three times their relaxation energy were off by a median factor of 10, and by up to 10⁵. The other 14 were off by a median factor of about 6,000, and by up to 10¹⁰ or more, nearly all too low, as were all 7 at attractive centres.", "barriers": "Missed. The cross-sections' own had a value for only 11, which missed by 0.02 eV on average, or as much as their size. Of the 16 classical barriers on the curves, 8 were under 0.1 eV, and the rest were 0.12 to 2.3 eV. So a high barrier or a small cross-section here doesn't show that the real capture is slow."}, "known_error": "A random sample, of 69 levels of 25 defects, was repeated in HSE06 in a cell about twice as large, at one k-point. In gaps over 2 eV the levels moved by 0.3% of the gap on average, the relaxation energies by 1.5% of their mean and the barriers by 5% of theirs. In narrower gaps those were 1.3%, 7% and 27%, the last mostly in a few cases. Cross-sections typically moved under twofold, but at worst by over 10⁵ (in Ge). By the later, fuller set of those repeats, about one in nine distances between the minima, and one in seven Huang–Rhys factors, moved by 10% or more. Searching 26 crossings in all coordinates changed their barriers by about 20% of their mean, and lowered 5 by over 0.1 eV. In a small cell, VASP's HSE06 repeated 172 sums of the two relaxation energies to 0.3% of their mean in the wider gaps, and to 0.5% in the narrower. In one more it ended in another electronic state, and was 55% higher. A barrier that rests on an extended curve is rough. Searching 47 defects again, with three times the random moves, found a state that was over 0.1 eV lower at 5 of their 154 stable charges (3%), all in oxides.", "definitions": "Q is the mass-weighted distance along the straight line from the higher charge's minimum (x = 0) to the lower's (x = 1). A charge's relaxation energy is its energy at the other's structure above its own minimum. Its phonon energy is from the cell's curvature along Q about that minimum, and its Huang–Rhys factor counts the phonons in its relaxation. A barrier on the curves is the least classical energy at which the two states meet, with the carrier at its band's edge. Tunnelling or a crossing off the line can make a real activation energy far lower, and a repulsive centre's field adds to it. Marcus's is (released − λ)²/4λ, for the mean relaxation energy λ, where the two are within twofold. A capture is inverted if it releases more than the final charge's relaxation energy. Light's energies are vertical ones, between the level and that band's edge. They're given where they lie in the gap and both charges keep the carrier on the defect, and don't show that it glows. A width is at half height, for a Gaussian. It takes one vibration along the line for all those in the cell, and so is narrower than they would give wherever soft and stiff ones both take part. A cross-section is for direct capture by many phonons alone, into one final structure, and is the coefficient over √(3kT/m), with the density-of-states mass. It leaves out capture through excited or hydrogen-like states, other vibrations, Auger capture and light, so a real one can be far larger. The carrier is taken to be in its band, though many oxides trap holes by themselves. A host's atom between the sites, with an empty site beside it, has sometimes just swung aside by about 1 Å, with its bonds whole. A small v is a vacancy.", "notes_with_values_in_HSE06_unless_they_name_another_method": ["Some of these results are doubtful; see the notes after them."], "band_gap_eV": {"HSE06": 7.82, "DD-r²SCAN": 10.58, "HISS": 8.97, "r²SCAN": 6.61}, "level_above_valence_band_eV": {"HSE06": 6.64, "DD-r²SCAN": 8.14, "HISS": 7.26, "r²SCAN": 5.82}, "distance_between_the_minima_u½Å": {"HSE06": 4.41, "DD-r²SCAN": 3.85, "HISS": 4.39, "r²SCAN": 4.45}, "longest_move_of_an_atom_Å": {"HSE06": 0.39, "DD-r²SCAN": 0.3, "HISS": 0.36, "r²SCAN": 0.4}, "part_of_each_relaxation_energy_from_ions_beyond_the_cell_eV": 0.33, "states": [{"charge": -2, "net_spin_μB": 1, "structure_in_HSE06": "One O lies between the sites, with 1 Ir at 1.79 Å, 1 Si at 1.89 Å and 3 O at 2.38 to 2.45 Å. One Ir lies about midway between a 4-fold site of Si and a 2-fold site of O, both empty, with 4 O at 1.79 to 2.09 Å and 1 Si at 2.31 Å. Those two atoms are 1.79 Å apart.", "relaxation_energy_eV": {"HSE06": 1.36, "DD-r²SCAN": 1.37, "HISS": 1.42, "r²SCAN": 1.22}, "phonon_energy_meV": {"HSE06": 21, "DD-r²SCAN": 23, "HISS": 22, "r²SCAN": 20}, "Huang_Rhys_factor": {"HSE06": 51.0, "DD-r²SCAN": 48.0, "HISS": 53.0, "r²SCAN": 48.0}}, {"charge": -3, "net_spin_μB": 2, "structure_in_HSE06": "One O lies between the sites, with 1 Si at 1.68 Å and 1 Ir at 1.91 Å. One Ir lies about midway between a 2-fold site of O and a 4-fold site of Si, both empty, with 4 O at 1.91 to 2.18 Å and 1 Si at 2.23 Å. Those two atoms are 1.91 Å apart.", "relaxation_energy_eV": {"HSE06": 1.65, "DD-r²SCAN": 1.67, "HISS": 1.76, "r²SCAN": 1.52}, "phonon_energy_meV": {"HSE06": 26, "DD-r²SCAN": 29, "HISS": 26, "r²SCAN": 25}, "Huang_Rhys_factor": {"HSE06": 53.0, "DD-r²SCAN": 49.0, "HISS": 57.0, "r²SCAN": 50.0}}], "electron_capture": {"reaction": "Ir_Si(-2) + e⁻ → Ir_Si(-3)", "centre": "repulsive", "energy_released_eV": {"HSE06": 1.18, "DD-r²SCAN": 2.44, "HISS": 1.71, "r²SCAN": 0.78}, "barrier_on_the_curves_eV": {"HSE06": 0.03, "DD-r²SCAN": 0.09, "HISS": 0.0, "r²SCAN": 0.09}, "Marcus's_barrier_eV": {"HSE06": 0.02, "DD-r²SCAN": 0.14, "HISS": 0.0, "r²SCAN": 0.06}, "emitted_light_eV": {"DD-r²SCAN": 0.77}, "absorbed_light_that_frees_the_carrier_eV": {"HSE06": 2.54, "DD-r²SCAN": 3.81, "HISS": 3.13, "r²SCAN": 2.0}, "doubts_on_the_cross_section": "In HSE06 the curves cross close to the minimum at which the coupling was taken, where a coupling that is linear in the move vanishes, so the cross-section may be off tenfold or more, mostly by being too small. A point charge overstates the repulsion of so heavy or weakly screened a carrier.", "direct_multiphonon_cross_section_at_300_K_cm²": {"HSE06": "under 1e-24", "DD-r²SCAN": "under 1e-24", "r²SCAN": "under 1e-24"}, "in_HSE06": {"coupling_eV_per_u½Å": 0.0072, "coupling_taken_at": "Ir_Si(-2)", "Sommerfeld_factor_at_300_K": 1.3e-08}}, "hole_capture": {"reaction": "Ir_Si(-3) + h⁺ → Ir_Si(-2)", "centre": "attractive", "energy_released_eV": {"HSE06": 6.64, "DD-r²SCAN": 8.14, "HISS": 7.26, "r²SCAN": 5.82}, "barrier_rests_on_an_extended_curve_in": "HSE06, DD-r²SCAN and HISS", "barrier_on_the_curves_eV": {"HSE06": "over 2.5", "DD-r²SCAN": "over 2.5", "HISS": "over 2.5", "r²SCAN": "over 2.5"}, "Marcus's_barrier_eV": {"HSE06": "over 2.5", "DD-r²SCAN": "over 2.5", "HISS": "over 2.5", "r²SCAN": "over 2.5"}, "emitted_light_eV": {"HSE06": 5.28, "DD-r²SCAN": 6.77, "HISS": 5.85, "r²SCAN": 4.61}, "its_width_at_0_K_eV": {"HSE06": 0.58, "DD-r²SCAN": 0.6, "HISS": 0.59, "r²SCAN": 0.56}, "absorbed_light_that_frees_the_carrier_eV": {"DD-r²SCAN": 9.81}, "doubts_on_the_cross_section": "In HSE06 the capture releases over three times its relaxation energy, where one vibration gives far too little, and other routes usually take over. An attractive centre often captures much faster through its hydrogen-like states.", "direct_multiphonon_cross_section_at_300_K_cm²": {"HSE06": "under 1e-24", "DD-r²SCAN": "under 1e-24", "HISS": "under 1e-24", "r²SCAN": "under 1e-24"}, "in_HSE06": {"coupling_eV_per_u½Å": 0.014, "coupling_taken_at": "Ir_Si(-2)", "Sommerfeld_factor_at_300_K": 190.0}}, "agreement_between_methods": {"the_level_lies": {"in the gap's upper half": "HSE06, DD-r²SCAN, HISS and r²SCAN"}, "the_lower_barrier_on_the_curves_is": {"the electron's": "HSE06, DD-r²SCAN, HISS and r²SCAN"}, "the_electron's_capture_is": {"not inverted": "HSE06, HISS and r²SCAN", "inverted": "DD-r²SCAN"}, "the_hole's_capture_is": {"inverted": "HSE06, DD-r²SCAN, HISS and r²SCAN"}, "range_of_λ_among_the_hybrids_as_percent_of_its_mean": 6}, "atoms_in_HSE06": {"orbital_that_takes_the_carrier": "By Löwdin's projections at x = 0.5 and one k-point, which can make like atoms differ, it has 62% on Ir1 (mostly d) and 20% on O2 (mostly p), and 0% on the half of the atoms that is furthest from the defect.", "bonds_and_near_distances_that_change_most_Å_from_-2_to_-3": ["Si1–O1 1.885 → 1.683", "O2–Ir1 1.987 → 2.183", "O1–Ir1 1.794 → 1.913", "Si1–O5 1.723 → 1.815", "Si2–Ir1 2.311 → 2.231", "O4–Ir1 2.090 → 2.153"], "columns": "atom | place at x = 0, in Å from the defect's middle | move to x = 1, in Å | moments at x = 0 and 1, in μB | Bader charges likewise", "nearest_atoms": ["O1 | 0.66 0.54 -0.28 | 0.11 -0.08 -0.06 | 0.34 0.18 | -1.06 -1.35", "Ir1 | -0.66 -0.54 0.28 | -0.01 0.03 0.17 | 0.58 1.47 | 0.86 0.56", "Si1 | 1.90 1.11 -1.58 | -0.09 -0.09 0.04 | 0.01 0.01 | 3.35 3.35", "O2 | -1.29 -2.02 -0.89 | 0.10 0.19 -0.32 | -0.02 0.14 | -1.36 -1.50", "O3 | -2.17 -1.37 1.37 | -0.04 0.01 0.06 | 0.04 0.06 | -1.48 -1.48", "O4 | -2.17 0.68 -0.52 | -0.01 0.12 0.15 | 0.02 0.02 | -1.52 -1.55", "Si2 | 0.97 -1.27 1.74 | -0.01 0.07 0.06 | 0.00 0.01 | 2.97 2.95", "O5 | 3.00 1.70 -2.77 | -0.08 -0.01 -0.04 | 0.00 0.00 | -1.66 -1.65", "O6 | 0.59 -2.44 -2.83 | 0.07 -0.15 -0.17 | 0.00 0.00 | -1.68 -1.68"]}, "curves_in_HSE06": {"columns": "x | Q in u½Å | the cell's energy in eV above its own minimum, of Ir_Si(-2) | of Ir_Si(-3). Brackets mark a point that the curve leaves out, as one charge's electrons are changing their state there or before it, and a dash one that wasn't obtained.", "points": ["-1.51 | -6.65 | 2.620 | –", "-1.13 | -4.99 | 1.418 | (4.334)", "-0.75 | -3.31 | 0.608 | 3.217", "-0.37 | -1.63 | 0.144 | 2.191", "0.00 | 0.00 | 0.000 | 1.319", "0.25 | 1.10 | 0.065 | 0.802", "0.50 | 2.21 | 0.254 | 0.375", "0.75 | 3.31 | 0.569 | 0.097", "1.00 | 4.41 | 1.026 | 0.000", "1.30 | 5.75 | 1.794 | 0.149", "1.61 | 7.08 | 2.819 | 0.609", "1.91 | 8.42 | (4.127) | 1.413", "2.22 | 9.79 | – | 2.621"]}, "host_crystal": {"primitive_cell_Å": ["4.9192 0.0000 0.0000", "-2.4596 4.2602 0.0000", "0.0000 0.0000 5.4160"], "supercell_matrix": [[-2, 1, 0], [-2, -3, 0], [2, 1, 2]], "nearest_image_Å": 13, "means_over_directions_in_r²SCAN": {"optical_permittivity": 2.4, "static_permittivity": 4.5, "mean_longitudinal_optical_phonon_meV": 124}, "masses_of_one_band_and_valley_in_HSE06": {"electron": {"density_of_states": 0.49, "harmonic_mean": 0.49}, "hole": {"density_of_states": 4.2, "harmonic_mean": 3.0}}}, "notes_on_the_results": {"notes_with_values_in_HSE06_unless_they_name_another_method": ["This Ir_Si(-2) lies 0.73 eV above the lowest that was found at that charge, and so is metastable. The level between the two charges' lowest states is at 7.38 eV from the valence band's edge.", "At the other charge's structure Ir_Si(-2) has a lower electronic state than the one whose values are given: by 0.27 eV in DD-r²SCAN (net spin 3 μB) and 0.21 eV in HISS (net spin 3 μB).", "In the search for starts Ir_Si(-3) had another spin within 0.1 eV, so its spin is undecided.", "At the other charge's structure Ir_Si(-3) has a lower electronic state than the one whose values are given: by 0.50 eV in HSE06 (net spin 0 μB), 0.24 eV in DD-r²SCAN (net spin 0 μB), 0.50 eV in HISS (net spin 0 μB) and 0.37 eV in r²SCAN (net spin 0 μB).", "In HSE06, DD-r²SCAN, HISS and r²SCAN the charge correction of Ir_Si(-3) is large or fits poorly, so the level is less sure.", "A level that involves a strongly relaxed state can depend on the cell. "]}, "run_times": ["HSE06 relaxation and search for lower electronic states in our DFT code, 4 runs (144 atoms): 26 to 44 s each on one H200.", "HSE06 in our DFT code: both charges' relaxations, the points of both curves, and the searches for lower electronic states (144 atoms): 230 s on one H200.", "HSE06 relaxation of the perfect supercell, and band edges in the primitive cell, in our DFT code (144 atoms): 15 s on one H200.", "HSE06 electron–phonon couplings with the band edges in our DFT code (144 atoms): 86 s on one H200.", "DD-r²SCAN in our DFT code: both charges' relaxations, the points of both curves, and the searches for lower electronic states (144 atoms): 407 s on one H200.", "DD-r²SCAN relaxation of the perfect supercell, and band edges in the primitive cell, in our DFT code (144 atoms): 16 s on one H200.", "HISS in our DFT code: both charges' relaxations, the points of both curves, and the searches for lower electronic states (144 atoms): 299 s on one H200.", "HISS relaxation of the perfect supercell, and band edges in the primitive cell, in our DFT code (144 atoms): 24 s on one H200.", "r²SCAN in our DFT code: both charges' relaxations, the points of both curves, and the searches for lower electronic states (144 atoms): 768 s on 32 vCPUs (AMD EPYC).", "r²SCAN relaxation of the perfect supercell, and band edges in the primitive cell, in our DFT code (144 atoms): 10 s on 32 vCPUs (AMD EPYC)."]}